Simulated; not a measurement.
{"molecule": "HfClBr3", "what": "The cross section and rate for the ionisation of tribromochlorohafnium by electrons, with its polarisability, in the gas", "formula": "Br3ClHf", "about": "Each species is calculated as one molecule in vacuum, in its lowest form found. Molecules are chosen to fill series, and some have never been made.", "series": ["The ions of MClBr3, in the gas", "The ions of HfBr3X, in the gas", "The ions of HfClX3, in the gas", "The ions of HfCl₄₋ₙBrₙ, in the gas", "The ions of HfClBrₙ, in the gas"], "method": {"structure": "The lowest form found of the neutral, a singlet, from starts that the learned potential OrbMol-v2 proposed. It was relaxed in ωB97X-D3(BJ), in PySCF.", "cross_section": "The binary-encounter-Bethe (BEB) model of Kim and Rudd (Phys. Rev. A 50, 3954), a formula with no fitted constant, on the binding and kinetic energies of Hartree–Fock orbitals from PySCF 2.15.1. Those are in def2-TZVP. The level with the largest share (94%) of the orbital that ωB97X-D3(BJ)'s ion lacks is moved to ωB97M-V's vertical ionisation energy, as is any that lies above that, and the others keep Hartree–Fock's energies, which are often too deep. The rates depend strongly on those levels, so they're rougher than the peak. It's the total over all the ions that a collision gives, but leaves out excitation followed by autoionisation. Orbitals of like energies are listed together. Atoms beyond Ne have that basis uncontracted, and SBKJC core potentials, after Huo and Kim (Chem. Phys. Lett. 319, 576). Ionisation from those cores is left out.", "on_G₀W₀'s_levels": "The same sum, on ωB97X-D3(BJ)'s orbitals in that basis, with their binding energies from PySCF's G₀W₀ (density-fitted, by analytic continuation), and with no level moved. Each estimates a band of the photoelectron spectrum, without spin–orbit coupling, though beyond about 20 eV a real band often breaks up into satellites. Levels that DFT puts deeper than 40 eV only keep DFT's energies, and are marked so. A level's make-up is Löwdin's, in the free atoms' orbitals.", "dipole_and_polarisability": "ωB97M-V without its VV10 term, in PySCF, with all electrons in x2c-TZVPPall and diffuse functions. The polarisability is the electronic part alone, from the dipole in small static fields."}, "checks_against_measurements": ["On 1 measured peak cross section of a transition metal's compound, BEB on Hartree–Fock's levels is off by 0.30 Å² (2.0%), but that is too few to judge. BEB on G₀W₀'s levels is off by 9.7%.", "The rates, and the cross sections away from the peak, aren't checked.", "On 23 measured first photoelectron bands of transition metals' compounds (mostly closed shells), G₀W₀ is off by a mean of 0.25 eV (2.6%) and at most 0.7 eV, which passes the limit of 5% that was set beforehand. Their deeper levels aren't checked.", "On 16 measured polarisabilities (of hydrides, halides, three metallocenes and OsO4), ωB97M-V is off by a mean of 0.31 Å³ (3.6%), which passes the limit of 6% that was set beforehand, as do its trends. It had no case like this one, so this counts as unchecked."], "vertical_ionisation_energy_eV": {"ωB97M-V": 10.92, "PBE0-D3(BJ)": 10.5, "r²SCAN-D4": 10.31, "B2GP-PLYP-D3(BJ)": 10.75, "CCSD(T)": 10.95}, "Hartree–Fock_orbitals_[binding_eV,kinetic_eV,electrons]": [[11.7, 18.5, 2, "moved to the ionisation energy"], [11.9, 18.8, 4], [12.7, 17.1, 6], [13.4, 21.6, 4], [13.8, 21.5, 6], [15.0, 23.2, 2], [28.3, 14.3, 6], [29.8, 15.6, 2], [47.6, 43.2, 6], [84.4, 33.2, 2]], "BEB_cross_section_Å²": {"12 eV": 0.173, "15 eV": 2.48, "20 eV": 7.31, "30 eV": 12.9, "50 eV": 16.9, "70 eV": 17.5, "100 eV": 16.6, "200 eV": 12.6, "500 eV": 7.19, "1000 eV": 4.31}, "its_peak": {"eV": 66, "Å²": 17.5}, "BEB_rate_coefficient_for_Maxwellian_electrons_m³_per_s": {"kT = 2 eV": {"value": 3.2e-16, "with_the_methods'_highest_and_lowest_ionisation_energies": [3.2e-16, 3.6e-16]}, "kT = 3 eV": {"value": 3.3e-15, "with_the_methods'_highest_and_lowest_ionisation_energies": [3.3e-15, 3.5e-15]}, "kT = 5 eV": {"value": 2.4e-14, "with_the_methods'_highest_and_lowest_ionisation_energies": [2.4e-14, 2.5e-14]}, "kT = 10 eV": {"value": 1.3e-13, "with_the_methods'_highest_and_lowest_ionisation_energies": [1.3e-13, 1.3e-13]}}, "on_G₀W₀'s_levels": {"G₀W₀_levels_[binding_eV,kinetic_eV,electrons,make-up]": [[11.2, 19.1, 6, "91% Br 4p"], [11.9, 17.6, 6, "84% Br 4p"], [12.5, 21.5, 4, "73% Br 4p"], [12.8, 21.6, 4, "60% Cl 3p, 21% Br 4p"], [13.0, 22.7, 2, "57% Br 4p, 24% Cl 3p"], [13.9, 22.4, 2, "59% Cl 3p, 24% Br 4p"], [24.0, 14.5, 6, "88% Br 4s"], [25.0, 15.4, 2, "82% Cl 3s"], [43.2, 43.1, 6, "98% Hf 5p", "DFT's"], [75.5, 33.7, 2, "98% Hf 5s", "DFT's"]], "BEB_cross_section_Å²": {"12 eV": 0.344, "15 eV": 3.67, "20 eV": 8.93, "30 eV": 15.1, "50 eV": 19.3, "70 eV": 19.7, "100 eV": 18.5, "200 eV": 14.0, "500 eV": 7.88, "1000 eV": 4.7}, "its_peak": {"eV": 64, "Å²": 19.7}, "BEB_rate_coefficient_for_Maxwellian_electrons_m³_per_s": {"kT = 2 eV": 4.6e-16, "kT = 3 eV": 4.4e-15, "kT = 5 eV": 3e-14, "kT = 10 eV": 1.5e-13}, "agreement": "Its first level, at 11.03 eV, is within 1% of ωB97M-V's vertical ionisation energy without its spin–orbit shift. Its peak is 13% above that on Hartree–Fock's levels, and its rate at kT = 3 eV is 34% above theirs."}, "in_ωB97M-V": {"dipole_moment_D": 0.11, "mean_polarisability_Å³": 17.3}, "atoms_in_ωB97X-D3(BJ)_Å": "Hf 0.000 0.000 0.000; Cl 0.069 1.608 1.657; Br -0.640 -2.158 0.983; Br -1.650 0.653 -1.699; Br 2.217 -0.197 -1.039", "run_times": ["ωB97X-D3(BJ) relaxations of a neutral species, with its vibrations, and its single points in four functionals and with spin–orbit coupling, and its ions at that structure, its Hartree–Fock orbitals and its dipole in small fields, in PySCF (5 atoms): 1,468 s on 8 vCPUs (AMD EPYC).", "ωB97X-D3(BJ) single points of a neutral and its cation, with the neutral's Hartree–Fock orbitals and G0W0 levels, in PySCF (5 atoms): 143 s on 8 vCPUs (Intel Xeon)."]}